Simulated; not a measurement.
{"film": "amorphous In–Ga–Zn oxide (In:Ga:Zn = 5:1:3)", "defect": "an added water molecule", "method": "Plane-wave PAW DFT in our DFT code, at the one k-point (¼, ¼, ¼) and at the film's own fixed lattice. r²SCAN found the structures, with the middle of a smooth cutoff at 330 eV in the searches and then at 540 eV. HSE06, DD-PBE0 and HISS are single points at those structures, at 510 eV. DD-PBE0 has 1/ε∞ = 0.255 of exact exchange, by the film's calculated ε∞, and HISS is a double range-separated hybrid. An even number of electrons was relaxed without spin, and then tested for a lower magnetic state in r²SCAN, but not in the hybrids. \"HSE06, relaxed\" is no single point, but has each structure converged again in HSE06. At each charge DFT relaxed starting structures about the site. Where a first round of those gave a form of the wanted sort, with an even number of electrons, a learned potential proposed more. The lowest form of that sort was taken, which needn't be the lowest in the cell. Where hops were searched, it then settled, step by step, into any lower minimum that it reaches with its charge kept, either over less than 0.2 eV or, if that minimum is no hop away, by a way no higher than its lowest hop. The film wasn't annealed about it. Only the neutral molecule was searched, whole or split into two hydroxyls. For those, each H in turn was also tried on every O within 6 Å of the chosen one, so they needn't be neighbours. The first starts lay within about 3.5 Å of the chosen O, and were followed wherever they relaxed to. No dispersion correction was added, which would lower a molecule's energy in the film. Its turning and rattling are treated as harmonic vibrations, which is crude in a wide void. A formation energy counts from the free molecule at rest. A site that has no such form, as one that traps nothing, has no value. Two sites that lead to one form count once. Each quantity is over the sites that have it in all the methods shown, if there are at least four, and a method that lacks over a fifth of its sites isn't shown. Any groups are by the metals about the defect's anion, or for a level or a filling about the O that was taken out.", "film's_making": "The film is modelled by 6 cubic, periodic and stoichiometric cells of 168 atoms, with no surface and no hydrogen of their own. A learned potential cooled each from a melt, at 10 K/ps from 1,900 to 700 K, at no pressure. 2 more of this film's cells were dropped for beginning to crystallise. r²SCAN relaxed the cells to zero pressure, though a cube keeps a shear stress of about 1 GPa, and aged them: it put a vacancy (neutral, and +2) or a proton at each O, or a hydride beside each metal atom, relaxed, undid that and relaxed again, and kept any form that was over 0.04 eV lower with no O–O or metal–metal bond. A wider search can still find lower ones. A sputtered or ALD film isn't made so, and its structure may differ.", "known_errors": {"levels": "At 30 sites of ten such defects in three compositions, r²SCAN's search was repeated with up to twice the starts and other random shakes. Of their 55 forms, 51 kept their energy within 0.05 eV. The other four differed by 0.3 to 0.5 eV (20 to 35% of r²SCAN's mean gap), two each way, so a search can miss a lower form. In cells four times as large, relaxed again in r²SCAN at the lower cutoff and with no new search, 55 formation energies moved by 0.13 eV, and 39 levels by 0.12 (root mean squares; both about 9% of that gap). Those of charged added O, of two holes and of two trapped electrons moved by up to 0.5. At the same structures, 16 r²SCAN levels differed in VASP by 0.04 eV, and 47 formation energies by 0.08 (root mean squares; 3 and 6% of that gap)."}, "lab_check": {"levels": "No energy or level of this defect in an amorphous film was compared with a measurement, so those and their trends with composition are unchecked. In crystals, the enthalpies of making Zn(OH)₂, GaOOH and In(OH)₃ from their metals' oxides and water vapour were compared with measured ones, at 298 K and with r²SCAN's harmonic modes. HSE06's were 20% off (0.14 eV for each H₂O; a root mean square), within our bar of 0.2 eV, DD-PBE0's 19%, HISS's 18% and r²SCAN's 6%. HSE06's changes between metals were off by 97% of the measured changes (0.2 eV), which misses our bar of 50%, mostly as it binds GaOOH's water too weakly. The other hybrids' were about as far off, and r²SCAN's by 25%."}, "density_g/cm³": 6.31, "sites": "6 in 6 cells, each an O that was chosen beside its cell's widest void", "mean_gap_eV": {"r²SCAN": 1.08, "HSE06": 2.14, "DD-PBE0": 2.88, "HISS": 3.05, "HSE06, relaxed": 2.19}, "the formation energy at charge 0, as two hydroxyls, in eV": {"sites": 6, "mean": {"r²SCAN": -1.3, "HSE06": -1.03, "DD-PBE0": -1.06, "HISS": -1.24, "HSE06, relaxed": -1.02}, "standard_deviation": {"r²SCAN": 0.35, "HSE06": 0.34, "DD-PBE0": 0.34, "HISS": 0.36, "HSE06, relaxed": 0.33}, "least": {"r²SCAN": -1.73, "HSE06": -1.4, "DD-PBE0": -1.42, "HISS": -1.64, "HSE06, relaxed": -1.36}, "most": {"r²SCAN": -0.75, "HSE06": -0.52, "DD-PBE0": -0.54, "HISS": -0.71, "HSE06, relaxed": -0.51}}, "the formation energy at charge 0, as a whole molecule, in eV": {"sites": 6, "mean": {"r²SCAN": -0.44, "HSE06": -0.13, "DD-PBE0": -0.15, "HISS": -0.23, "HSE06, relaxed": -0.14}, "standard_deviation": {"r²SCAN": 0.27, "HSE06": 0.29, "DD-PBE0": 0.29, "HISS": 0.3, "HSE06, relaxed": 0.29}, "least": {"r²SCAN": -0.77, "HSE06": -0.47, "DD-PBE0": -0.48, "HISS": -0.58, "HSE06, relaxed": -0.48}, "most": {"r²SCAN": -0.14, "HSE06": 0.21, "DD-PBE0": 0.19, "HISS": 0.13, "HSE06, relaxed": 0.19}}, "the energy of the lowest two hydroxyls over the lowest whole molecule's, in eV": {"sites": 6, "mean": {"r²SCAN": -0.87, "HSE06": -0.9, "DD-PBE0": -0.91, "HISS": -1.01, "HSE06, relaxed": -0.88}, "standard_deviation": {"r²SCAN": 0.45, "HSE06": 0.48, "DD-PBE0": 0.48, "HISS": 0.52, "HSE06, relaxed": 0.46}, "least": {"r²SCAN": -1.35, "HSE06": -1.5, "DD-PBE0": -1.51, "HISS": -1.77, "HSE06, relaxed": -1.46}, "most": {"r²SCAN": -0.31, "HSE06": -0.3, "DD-PBE0": -0.31, "HISS": -0.4, "HSE06, relaxed": -0.3}}}